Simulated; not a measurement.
{"formula": "TlSbH2Cl8", "space_group": "P-1", "property": "relaxed structure and formation energy", "method": {"name": "r²SCAN+rVV10", "program": "our DFT code", "known_error": "On molecular and organic crystals with hydrogen in our tests, none with a Hubbard U, it put 14 formation energies 0.1 eV per atom below their measured enthalpies, and made volumes 5% too small, on average. Its competing phases and elements may have used any of our builds. Put on one zero, their energies agreed within 0.13 meV per atom in nine of ten, but about one magnetic run in fifty ended in another state."}, "notes": ["The values with spin–orbit coupling rest on a further run, with no atom moved. All the others leave it out. In our tests on six compounds, our DFT code and VASP differed by 0.01 eV per atom on average in the coupling's effect on the formation energy.", "The hull is built from a list of measured and predicted phases of these elements, in the same method. Most of those were relaxed by a learned potential and then loosely by DFT, which in a few left the potential's cell as it was.", "Without spin–orbit coupling, which lowers free atoms of Tl, Pb, Bi and Po, the cohesive energy is too high.", "A label such as Cl1 counts that element's sites, in the structure's order.", "The formation energy is relative to hcp Tl, rhombohedral Sb, H₂ molecules and Cl₂ molecules.", "Our list of phases has no other structure of this formula, so none was compared.", "Without spin–orbit coupling, the gap in r²SCAN+rVV10 of a halide of Tl or Pb is typically about 10% too narrow."], "caution": "Some of these results are doubtful; see the notes after them.", "values": {"formation_energy_eV_per_atom": -0.888, "energy_above_hull_meV_per_atom": 33, "cohesive_energy_eV_per_atom": 2.58, "band_gap_eV": 2.44, "gap_is_direct": false, "least_direct_gap_eV": 2.48, "density_g_per_cm3": 3.23, "volume_Å3_per_atom": 26.17, "magnetic_order": "none", "formation_energy_with_spin_orbit_eV_per_atom": -0.869, "band_gap_with_spin_orbit_eV": 2.44, "least_direct_gap_with_spin_orbit_eV": 2.48, "dimensions_of_bonding": 1, "is_polar": false, "nearest_neighbours_Å": {"H–Cl": 1.3, "Sb–Cl": 2.38, "Tl–Cl": 3.16}, "neighbours": {"Tl": "8 Cl at 3.16 to 3.74 Å", "Sb": "6 Cl (2 at 2.38, 2 at 2.39 and 2 at 2.41 Å) [SbCl₆ octahedron]", "H": "1 Cl at 1.30 Å, facing 1 Cl at 2.34 Å (Cl–H···Cl 177°)", "Cl1 and Cl3": "1 Sb at 2.39 to 2.41 Å and 1 Tl at 3.16 to 3.26 Å (Sb–Cl–Tl 101 to 104°)", "Cl2": "1 H at 2.34 Å (bonded to another atom) and 1 Sb at 2.38 Å", "Cl4": "1 H at 1.30 Å and 2 Tl at 3.46 and 3.74 Å (Tl–Cl–Tl 117°)"}, "lowest_mixture_of_other_formulas": [{"formula": "TlSbCl6", "space_group": "C2/c", "share_of_atoms": 0.667, "formation_energy_eV_per_atom": -1.065, "structure_is_from": "the Materials Project"}, {"formula": "HCl", "space_group": "Cmc2_1", "share_of_atoms": 0.333, "formation_energy_eV_per_atom": -0.632, "structure_is_from": "the Materials Project"}], "energy_above_that_mixture_meV_per_atom": 33}, "structure": {"cell": {"a": 6.207, "b": 6.126, "c": 8.797, "alpha": 80.16, "beta": 75.56, "gamma": 77.74}, "sites": [["Tl", "1a", 0, 0, 0], ["Sb", "1b", 0, 0, 0.5], ["H", "2i", 0.2849, 0.543, 0.7348], ["Cl", "2i", 0.2442, 0.0939, 0.6406], ["Cl", "2i", 0.2385, 0.643, 0.4747], ["Cl", "2i", 0.2206, 0.1541, 0.2552], ["Cl", "2i", 0.3009, 0.4908, 0.8818]], "relaxed_in": "r²SCAN+rVV10", "before_relaxation": {"source": "a calculated one from the Alexandria database", "space_group": "P-1", "cell": {"a": 6.912, "b": 6.922, "c": 8.877, "alpha": 83, "beta": 73.07, "gamma": 77.26}, "sites": [["Tl", "1a", 0, 0, 0], ["Sb", "1b", 0, 0, 0.5], ["H", "2i", 0.2641, 0.6087, 0.7393], ["Cl", "2i", 0.2016, 0.1244, 0.6342], ["Cl", "2i", 0.2203, 0.677, 0.4986], ["Cl", "2i", 0.2261, 0.0937, 0.2493], ["Cl", "2i", 0.2881, 0.5645, 0.8816]]}}, "notes_on_the_results": {"notes": ["DFT reaches this structure both by itself and after a learned potential has taken the relaxation's first steps. No distortion of lower symmetry was looked for, except any that an order of spins or orbitals brings, so the crystal may be unstable against one.", "The crystal's relaxation moved far from the starting structure.", "Through its 8 Cl, Tl shares edges with 2 Tl and 2 Sb. Through its 6 Cl, Sb shares edges with 2 Tl.", "The strongest bonds, judged by their lengths, form chains, and the shortest contact between those is H–Cl at 3.08 Å. Between atoms other than H it is Cl–Cl at 3.43 Å.", "No moments survive from a start with parallel spins.", "The band gap is indirect, from a point near k = (0, 0.3, 0.5) to the zone-boundary point k = (0.5, 0.5, 0.5). The least direct gap lies at the zone-boundary point k = (0, 0, 0.5). Here k is in the reciprocal axes of the conventional cell."]}, "run_times": {"relaxation_and_ground_state": ["The learned potential PET-MAD, first guess at the structure, which DFT may not use (12 atoms): 21 s on 4 vCPUs (AMD EPYC).", "Our DFT code, r²SCAN+rVV10 single point, 2 runs (12 atoms, 32 k-points, spin-polarised): 4 to 15 s each on 16 vCPUs.", "Our DFT code, r²SCAN+rVV10 single point (12 atoms, 24 k-points): 9 s on 4 vCPUs (Intel Xeon).", "Our DFT code, r²SCAN+rVV10 relaxation, 4 runs (12 atoms): from 8 s (24 k-points, 5 steps) to 13 s (144 k-points, 2 steps) on 16 vCPUs (Intel Xeon), summing to 41 s.", "Our DFT code, r²SCAN+rVV10 single point with band energies, 2 runs (12 atoms, 32 k-points): 9 s (bands at 146 k-points) and 9 s (bands at 52 k-points) on 16 vCPUs (Intel Xeon).", "Our DFT code, r²SCAN+rVV10+SOC single point with band energies (12 atoms, 24 k-points, bands at 12 k-points): 15 s on 16 vCPUs (Intel Xeon).", "Together these used 27 vCPU-minutes."]}}